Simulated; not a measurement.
{"formula": "CoVAsO6", "space_group": "P-31c", "property": "infrared spectrum", "method": {"name": "r²SCAN+U (U = 2.3 eV on Co and 1 eV on V), from the harmonic vibrations at Γ and the Born charges, with those charges from Berry phases, and with the electronic permittivity in HSE06", "program": "dft", "known_error": "In our tests of r²SCAN on 200 measured infrared and Raman lines of 41 crystals, half of the frequencies were within 1.6% and nine in ten within 7%, soft ones worst, but no intensity was compared with a measurement; none of those tests was on a magnet."}, "notes": ["In our tests HSE06's electronic permittivity was 5% below the measured one in MnO, and 7 to 25% below PBEsol+U's in four oxides.", "By symmetry, the optical modes are 3A1g + 8Eg, seen in Raman spectra alone; 5A2u + 9Eu, seen in infrared spectra alone; and 4A1u + 5A2g, seen in neither.", "Only a few kinds of bond are examined in naming a mode's motion, so it may also stretch others.", "The lines are at their harmonic, transverse frequencies, and a negative one is imaginary. Stability away from Γ wasn't calculated. Intensities are areas, averaged over directions and for a mole of the formula as it's written. A relative one has the largest as 100, and is null where symmetry forbids the line. Brackets give the direction of the field that is absorbed. Only the main shares of the kinetic energy are given.", "The remaining notes are on the crystal's structure and ground state.", "In our tests on oxides, the gap in r²SCAN with a U missed measured ones by 0.5 eV on average, and was about as often too wide as too narrow.", "r²SCAN+U can choose the wrong magnetic order, or give one to a crystal that really has none."], "values": {"infrared_active_lines": 14, "strongest_line_cm-1": null, "as_calculated_for_the_unstable_structure": {"strongest_line_cm-1": 308, "its_intensity_km_per_mol": 5646, "total_intensity_km_per_mol": 11473, "highest_polar_longitudinal_frequency_cm-1": 771, "lines": [{"frequency_cm-1": -82, "symmetry": "A2u (∥ c)", "relative_intensity": 4, "raman_active": false, "kinetic_energy": "As 45%, V 43%"}, {"frequency_cm-1": 62, "symmetry": "A2g", "relative_intensity": null, "raman_active": false, "kinetic_energy": "As 49%, V 49%"}, {"frequency_cm-1": 96, "symmetry": "Eg", "relative_intensity": null, "raman_active": true, "kinetic_energy": "O 38%, As 38%, V 24%"}, {"frequency_cm-1": 158, "symmetry": "Eu (⊥ c)", "relative_intensity": 7, "raman_active": false, "kinetic_energy": "Co 89%"}, {"frequency_cm-1": 170, "symmetry": "A2g", "relative_intensity": null, "raman_active": false, "kinetic_energy": "O 39%, As 32%, V 29%"}, {"frequency_cm-1": 186, "symmetry": "A2u (∥ c)", "relative_intensity": 3, "raman_active": false, "kinetic_energy": "Co 66%, O 17%, V 16%"}, {"frequency_cm-1": 205, "symmetry": "Eu (⊥ c)", "relative_intensity": 0, "raman_active": false, "kinetic_energy": "Co 77%"}, {"frequency_cm-1": 210, "symmetry": "A1u", "relative_intensity": null, "raman_active": false, "kinetic_energy": "Co 99%"}, {"frequency_cm-1": 263, "symmetry": "Eu (⊥ c)", "relative_intensity": 0, "raman_active": false, "kinetic_energy": "O 93%"}, {"frequency_cm-1": 298, "symmetry": "Eg", "relative_intensity": null, "raman_active": true, "kinetic_energy": "O 83%, V 17%"}, {"frequency_cm-1": 308, "symmetry": "Eu (⊥ c)", "relative_intensity": 100, "raman_active": false, "kinetic_energy": "O 65%, V 21%"}, {"frequency_cm-1": 316, "symmetry": "Eg", "relative_intensity": null, "raman_active": true, "kinetic_energy": "O 77%"}, {"frequency_cm-1": 320, "symmetry": "A2u (∥ c)", "relative_intensity": 0, "raman_active": false, "kinetic_energy": "O 89%"}, {"frequency_cm-1": 344, "symmetry": "A2g", "relative_intensity": null, "raman_active": false, "kinetic_energy": "O 94%"}, {"frequency_cm-1": 390, "symmetry": "Eg", "relative_intensity": null, "raman_active": true, "kinetic_energy": "As 41%, V 34%, O 26%"}, {"frequency_cm-1": 395, "symmetry": "Eu (⊥ c)", "relative_intensity": 0, "raman_active": false, "kinetic_energy": "As 39%, V 38%, O 19%"}, {"frequency_cm-1": 398, "symmetry": "A1u", "relative_intensity": null, "raman_active": false, "kinetic_energy": "O 100%"}, {"frequency_cm-1": 425, "symmetry": "A1g", "relative_intensity": null, "raman_active": true, "kinetic_energy": "O 100%"}, {"frequency_cm-1": 488, "symmetry": "Eu (⊥ c)", "relative_intensity": 50, "raman_active": false, "kinetic_energy": "O 94%"}, {"frequency_cm-1": 509, "symmetry": "Eg", "relative_intensity": null, "raman_active": true, "kinetic_energy": "O 97%"}, {"frequency_cm-1": 512, "symmetry": "Eg", "relative_intensity": null, "raman_active": true, "kinetic_energy": "O 94%", "motion": "stretches As–O"}, {"frequency_cm-1": 526, "symmetry": "Eu (⊥ c)", "relative_intensity": 12, "raman_active": false, "kinetic_energy": "O 92%", "motion": "stretches As–O"}, {"frequency_cm-1": 549, "symmetry": "Eg", "relative_intensity": null, "raman_active": true, "kinetic_energy": "O 93%", "motion": "stretches V–O"}, {"frequency_cm-1": 561, "symmetry": "A2g", "relative_intensity": null, "raman_active": false, "kinetic_energy": "O 98%", "motion": "stretches As–O"}, {"frequency_cm-1": 563, "symmetry": "Eu (⊥ c)", "relative_intensity": 0, "raman_active": false, "kinetic_energy": "O 98%"}, {"frequency_cm-1": 580, "symmetry": "A2u (∥ c)", "relative_intensity": 3, "raman_active": false, "kinetic_energy": "O 90%", "motion": "stretches As–O"}, {"frequency_cm-1": 591, "symmetry": "A2u (∥ c)", "relative_intensity": 22, "raman_active": false, "kinetic_energy": "O 68%, As 16%, V 15%", "motion": "stretches V–O"}, {"frequency_cm-1": 673, "symmetry": "Eg", "relative_intensity": null, "raman_active": true, "kinetic_energy": "O 92%", "motion": "stretches As–O"}, {"frequency_cm-1": 679, "symmetry": "A1u", "relative_intensity": null, "raman_active": false, "kinetic_energy": "O 99%", "motion": "stretches As–O"}, {"frequency_cm-1": 683, "symmetry": "A1g", "relative_intensity": null, "raman_active": true, "kinetic_energy": "O 100%", "motion": "stretches As–O"}, {"frequency_cm-1": 690, "symmetry": "Eu (⊥ c)", "relative_intensity": 0, "raman_active": false, "kinetic_energy": "O 93%", "motion": "stretches As–O"}, {"frequency_cm-1": 724, "symmetry": "A1g", "relative_intensity": null, "raman_active": true, "kinetic_energy": "O 100%", "motion": "stretches V–O"}, {"frequency_cm-1": 726, "symmetry": "A1u", "relative_intensity": null, "raman_active": false, "kinetic_energy": "O 100%", "motion": "stretches V–O"}, {"frequency_cm-1": 731, "symmetry": "A2g", "relative_intensity": null, "raman_active": false, "kinetic_energy": "O 68%, V 19%", "motion": "stretches V–O"}]}}, "structure": {"cell": {"a": 4.847, "c": 8.873}, "sites": [["Co", "2b", 0, 0, 0], ["V", "2c", "1/3", "2/3", 0.25], ["As", "2d", "2/3", "1/3", 0.25], ["O", "12i", 0.0071, 0.3657, 0.6365]], "relaxed_in": "r²SCAN+U (U = 2.3 eV on Co and 1 eV on V)", "starting_structure": "a calculated one from the Alexandria database"}, "ground_state": {"method": "r²SCAN+U", "program": "dft", "energy_above_hull_meV_per_atom": 72, "magnetic_order": "antiferromagnetic"}, "notes_on_the_results": {"notes": ["No line or strength counts as a value, since the structure is unstable.", "The Born charges, as means over directions and each element's atoms, are 2.58 for Co, 6.72 for V, 4.68 for As and −2.33 for O. A line's dipole needn't follow from the mean Born charges, since their principal values run from 4.61 to 7.77 for V, from 1.92 to 6.06 for As and from −3.86 to −1.10 for O.", "An imaginary frequency means that in r²SCAN+U the crystal would distort along that vibration. Moving the atoms along the vibration at 82i cm⁻¹ would lower the space group to P31c."]}, "run_times": {"this_property": ["r²SCAN+U finite-difference Γ-point phonons with their ground state (18 atoms, 108 k-points, spin-polarised): 12 min on 16 vCPUs (Intel Xeon).", "r²SCAN+U single point with Berry-phase polarisation, 10 runs (18 atoms, 144 k-points, spin-polarised): 7 s to 1.9 min each on 16 vCPUs (Intel Xeon), summing to 8.0 min.", "HSE06 single point (18 atoms, 32 k-points, spin-polarised): 82 s on 16 vCPUs (Intel Xeon).", "HSE06 DFPT permittivity and Born charges with their ground state (18 atoms, 32 k-points, further k-points of its own for the field's response, spin-polarised): 4.6 min on 32 vCPUs (Intel Xeon).", "Together these used 8.1 vCPU-hours."]}}